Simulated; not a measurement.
{"formula": "Sc3MgRu2", "space_group": "P4/mmm", "property": "relaxed structure and formation energy", "method": {"name": "r²SCAN", "program": "dft", "known_error": "On alloys and other crystals with few anions or none in our tests, it missed measured formation enthalpies by 0.05 eV per atom and volumes by 1.5% on average."}, "notes": ["A learned potential took the relaxation's first steps, and DFT finished it. No distortion of lower symmetry was looked for, except any that an order of spins or orbitals brings, so the crystal may be unstable against one.", "The hull is built from a list of measured and predicted phases of these elements, in the same method. Most of those were relaxed by a learned potential and then loosely by DFT, which in a few left the potential's cell as it was.", "In our tests the cohesive energies of 22 transition metals missed by 0.4 eV per atom on average, and a compound carries its elements' errors in proportion.", "The states at the Fermi level are averaged over about 0.1 eV.", "A label such as Sc1 counts that element's sites, in the structure's order.", "Our list of phases has no other structure of this formula, so none was compared."], "values": {"formation_energy_eV_per_atom": -0.491, "energy_above_hull_meV_per_atom": 0, "cohesive_energy_eV_per_atom": 4.89, "band_gap_eV": 0.0, "states_at_fermi_level_per_eV_per_atom": 0.6, "unenhanced_sommerfeld_coefficient_mJ_per_K2_per_mol_of_atoms": 1.42, "density_g_per_cm3": 5.29, "volume_Å3_per_atom": 18.89, "magnetic_order": "none", "dimensions_of_bonding": 3, "is_polar": false, "nearest_neighbours_Å": {"Sc–Ru": 2.7, "Mg–Mg": 3.24}, "neighbours": {"Sc1": "8 Ru at 2.82 Å and 6 Sc (2 at 3.07 and 4 at 3.24 Å)", "Sc2": "4 Ru at 2.70 Å, 5 Sc (1 at 3.07 and 4 at 3.24 Å) and 4 Mg at 3.26 Å", "Mg": "4 Mg at 3.24 Å and 8 Sc at 3.26 Å", "Ru": "8 Sc (4 at 2.70 and 4 at 2.82 Å)"}, "shortest_distances_of_other_pairs_Å": {"Ru–Ru": 3.24, "Mg–Ru": 3.74}, "lowest_mixture_of_other_formulas": [{"formula": "Sc4MgRu3", "space_group": "P4/mmm", "share_of_atoms": 0.667, "formation_energy_eV_per_atom": -0.512, "structure_is_by_analogy": true}, {"formula": "Sc2MgRu", "space_group": "P4/mmm", "share_of_atoms": 0.333, "formation_energy_eV_per_atom": -0.425, "structure_is_from": "the Materials Project"}], "energy_above_that_mixture_meV_per_atom": -7}, "structure": {"cell": {"a": 3.243, "c": 10.777}, "sites": [["Sc", "1a", 0, 0, 0], ["Sc", "2g", 0, 0, 0.2852], ["Mg", "1d", 0.5, 0.5, 0.5], ["Ru", "2h", 0.5, 0.5, 0.1528]], "relaxed_in": "r²SCAN", "before_relaxation": {"source": "a calculated one from the Materials Project", "space_group": "P4/mmm", "cell": {"a": 3.241, "c": 10.834}, "sites": [["Sc", "1a", 0, 0, 0], ["Sc", "2g", 0, 0, 0.2854], ["Mg", "1d", 0.5, 0.5, 0.5], ["Ru", "2h", 0.5, 0.5, 0.1526]]}}, "notes_on_the_results": {"notes": ["The formation energy is relative to hcp Sc (ferromagnetic in r²SCAN, unlike the real metal; the moments lower it by about 40 meV per atom), hcp Mg and hcp Ru.", "The relaxed crystal is itself among the listed phases, one from the Materials Project, and the Materials Project or the COD lists a sample in its space group.", "No lower state came from starting with parallel spins."]}, "run_times": {"relaxation_and_ground_state": ["r²SCAN single point, 5 runs (6 atoms): from 11 s (726 k-points) to 28 s (288 k-points, spin-polarised, light settings) on 4 vCPUs (Intel Xeon), summing to 91 s.", "r²SCAN relaxation (6 atoms, 324 k-points, 6 steps): 39 s on 4 vCPUs (Intel Xeon).", "r²SCAN single point with band energies (6 atoms, 392 k-points, bands at 196 k-points): 20 s on 4 vCPUs (Intel Xeon).", "Together these used 10 vCPU-minutes."]}}